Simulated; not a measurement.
{"formula": "Ni31Si12", "space_group": "P321", "property": "relaxed structure and ground state", "method": {"name": "PBEsol", "program": "dft", "in_general": "The crystal is relaxed with density functional theory in a plane-wave PAW code, using PBEsol, a GGA functional, with spin. DFT starts from a learned potential's guess (PET-MAD or PET-OMat) where that lies near the starting structure, and from the starting structure too where the guess goes far. A few collinear magnetic orders are tried wherever a moment survives, and the relaxation keeps the starting symmetry unless such an order lowers it. All this is at 0 K, for perfectly ordered crystals, without zero-point energy, spin–orbit coupling, a Hubbard U or long-range dispersion forces."}, "values": {"volume_Å3_per_atom": 10.61, "density_g_per_cm3": 7.85, "formation_energy_eV_per_atom": -0.553, "band_gap_eV": 0.0, "magnetic_order": "none"}, "structure": {"cell": {"a": 6.591, "c": 12.123}, "sites": [["Ni", "1a", 0, 0, 0], ["Ni", "2c", 0, 0, 0.4026], ["Ni", "2d", "1/3", "2/3", 0.067], ["Ni", "2d", "1/3", "2/3", 0.5724], ["Ni", "6g", 0.0336, 0.3581, 0.1951], ["Ni", "6g", 0.0368, 0.7022, 0.6977], ["Ni", "6g", 0.0592, 0.6922, 0.9033], ["Ni", "6g", 0.0762, 0.4096, 0.4042], ["Si", "2c", 0, 0, 0.2065], ["Si", "2d", "1/3", "2/3", 0.2744], ["Si", "2d", "1/3", "2/3", 0.7759], ["Si", "3e", 0.351, 0, 0], ["Si", "3f", 0.6817, 0, 0.5]], "relaxed_in": "PBEsol", "starting_structure": "a measured one from the Crystallography Open Database", "before_relaxation": {"space_group": "P321", "cell": {"a": 6.671, "c": 12.288}, "sites": [["Ni", "1a", 0, 0, 0], ["Ni", "2c", 0, 0, 0.4049], ["Ni", "2d", "1/3", "2/3", 0.0667], ["Ni", "2d", "1/3", "2/3", 0.5717], ["Ni", "6g", 0.034, 0.358, 0.1935], ["Ni", "6g", 0.038, 0.702, 0.6983], ["Ni", "6g", 0.064, 0.691, 0.9046], ["Ni", "6g", 0.079, 0.413, 0.4036], ["Si", "2c", 0, 0, 0.213], ["Si", "2d", "1/3", "2/3", 0.274], ["Si", "2d", "1/3", "2/3", 0.775], ["Si", "3e", 0.349, 0, 0], ["Si", "3f", 0.682, 0, 0.5]]}}, "measured": ["Measured at an unlisted temperature: a = 6.671 Å and c = 12.288 Å (Frank and Schubert, Acta Crystallographica B 27, 916, 1971; COD 2106046). The relaxed volume is 3.7% smaller. In the measured cell, the relaxed fractional coordinates put every atom within 0.08 Å of its measured place."], "notes_on_the_results": {"notes": ["Relaxed Ni₃₁Si₁₂: space group P321, 43 atoms in the primitive cell, 10.61 Å³ per atom, 7.85 g/cm³", "Neighbours: Ni1 has 5 Si (3 at 2.31 and 2 at 2.50 Å) and 6 Ni at 2.54 Å. Ni2 has 7 Ni (1 at 2.36, 3 at 2.42 and 3 at 2.49 Å) and 4 Si (1 at 2.38 and 3 at 2.41 Å). Ni3 has 4 Si (3 at 2.29 and 1 at 2.51 Å) and 9 Ni (3 at 2.51, 3 at 2.54 and 3 at 2.74 Å). Ni4 has 4 Si (3 at 2.41 and 1 at 2.47 Å) and 9 Ni (3 at 2.50, 3 at 2.58 and 3 at 2.65 Å). Ni5 has 4 Si (1 at 2.22, 1 at 2.26 and 2 at 2.37 Å) and 8 Ni at 2.44 to 2.66 Å [anticuboctahedron]. Ni6 has 4 Si at 2.29 to 2.46 Å and 9 Ni at 2.42 to 2.75 Å. Ni7 has 5 Si at 2.30 to 2.83 Å and 8 Ni at 2.44 to 2.74 Å. Ni8 has 3 Si (1 at 2.28, 1 at 2.31 and 1 at 2.39 Å) and 8 Ni at 2.48 to 2.75 Å. Si1 has 11 Ni at 2.26 to 2.61 Å. Si2 has 10 Ni at 2.22 to 2.51 Å. Si3 and Si5 have 10 Ni at 2.28 to 2.47 Å. Si4 has 11 Ni (9 at 2.29 to 2.39 and 2 at 2.83 Å). The shortest Si–Si distance is 3.41 Å.", "Formation energy: −0.553 eV per atom, from ferromagnetic fcc Ni (space group Fm-3m) and Si (space group Fd-3m).", "Magnetism: no moments. No lower state came from starting with parallel spins.", "Band gap (PBEsol): none, so it is a metal. The density of states at the Fermi level, averaged over about 0.1 eV, is 0.60 per eV per atom."]}, "run_times": {"this_calculation": ["The learned potential PET-OMat, first guess at the structure, which DFT may not use (43 atoms): 7 s on 4 vCPUs (AMD EPYC).", "PBEsol single point, 2 runs (43 atoms): 34 s (81 k-points, light settings) and 87 s (36 k-points, spin-polarised) on 4 vCPUs (Intel Xeon).", "PBEsol single point, 3 runs (43 atoms): from 38 s (81 k-points, spin-polarised, light settings) to 58 s (243 k-points) on 16 vCPUs (Intel Xeon), summing to 2.4 min.", "PBEsol relaxation (43 atoms, 108 k-points, 6 steps): 50 s on 16 vCPUs (AMD EPYC).", "PBEsol single point with band energies (43 atoms, 144 k-points, bands at 69 k-points): 92 s on 16 vCPUs (AMD EPYC).", "Together these used 85 vCPU-minutes."]}}